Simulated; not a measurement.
{"formula": "Ti2Ni2GaSb", "space_group": "I-42d", "property": "point defect", "of": {"defect": "interstitial H"}, "method": {"name": "HSE06 supercell at one k-point, with the atoms held where r²SCAN left them after a search in PBEsol, and corrected for its size", "program": "VASP 6.6.1, with our DFT code for the band gap and the permittivities, and pydefect 0.10.1 for the correction", "known_error": "Hydrogen's levels were 0.09 eV from measured ones on average in eight semiconductors."}, "notes": ["Charges from +1 to −1 were calculated, in a supercell of 60 atoms whose images lie 10.8 Å apart. There, at one mean-value k-point, away from Γ, VASP relaxed twelve defect structures with PBEsol, and then, with r²SCAN, the best at each charge that the defect held. A relaxation stops, often at its first step in the second functional, once it is predicted to gain under 4 meV more in the first or 8 meV in the second, and that gain is counted. One that runs out of steps may have up to 50 meV left. The size correction (after Kumagai and Oba) uses a static permittivity of 28 to 29 by axis.", "This method can miss carriers that trap themselves on low-spin Co in its oxides, so it may miss one on Ni here, and a shallow level may in truth be deep.", "Only its likeliest places were calculated, so a lower one may have been missed. Only the nearest neighbours are listed, so longer bonds may be left out.", "A shallow level's depth isn't the hybrid's own, since the model takes its mass and permittivity from the study in r²SCAN.", "The remaining notes are on the crystal's structure and ground state.", "In an intermetallic compound, boride, carbide or silicide of a transition metal, the gap in r²SCAN can be too wide as well as too narrow."], "caution": "Some of these results are doubtful; see the notes after them.", "values": {"host_band_gap_eV": 0.71, "stable_charges": [1, 0], "transition_levels": [{"charges": "+1/0", "above_valence_band_eV": 0.7, "below_conduction_band_eV": 0.01, "kind": "shallow donor"}]}, "structure": {"cell": {"a": 5.783, "c": 11.537}, "sites": [["Ti", "8c", 0, 0, 0.2422], ["Ni", "8d", 0.2453, 0.25, 0.125], ["Ga", "4a", 0, 0, 0], ["Sb", "4b", 0, 0, 0.5]], "relaxed_in": "r²SCAN", "starting_structure": "a calculated one from the Open Quantum Materials Database"}, "ground_state": {"method": "r²SCAN", "program": "our DFT code", "energy_above_hull_meV_per_atom": 0, "magnetic_order": "none"}, "notes_on_the_results": {"notes": ["VASP then ran HSE06 on two of the defect's structures and on the perfect cell, with the atoms held. Those are the states that were stable in r²SCAN or might become so, and the hybrid hasn't tested any other charge. The valence-band top is the perfect cell's highest level, moved by r²SCAN's step from its k-point to the true top, and the gap of 0.7 eV is HSE06's by our DFT code. These values leave out spin–orbit coupling, which hardly changes the ground state's gap.", "As the Fermi level rises through the gap, the defect's charge goes from +1 to 0. (+1/0) is shallow: no deeper state of its electron was found, and a hydrogen-like model with a calculated band mass of 0.87 free-electron masses binds it by roughly 0.015 eV. No negative state was found to be stable in the gap.", "Counting from the valence-band top, the study from r²SCAN's energies, in the same gap, has (+1/0) shallow, about 0.015 eV from the conduction-band bottom by a hydrogen-like model.", "At a charge of +1, it has 1 Ni at 1.50 Å.", "In HSE06 some of the charge is in a band at a charge of 0, so that state is left out.", "These further numbers aren't settled. A state at a charge of 0 isn't counted, since some of the charge is in a band. If it is counted, then by HSE06's own states, at +1 and 0, (+1/0) lies 0.03 eV below the conduction-band bottom. The energy of so spread an electron depends on the cell. At its one k-point, the perfect crystal's lowest empty level lies 0.22 eV above the conduction-band bottom, and the electron gains up to 0.14 eV by exchange with itself."]}, "run_times": {"this_property": ["Our DFT code, r²SCAN single point (12 atoms, 75 k-points): 10 s on 4 vCPUs (AMD EPYC).", "Our DFT code, HSE06 single point with band energies (12 atoms, 75 k-points, bands at 2 k-points): 1.9 min on 16 vCPUs (AMD EPYC).", "Our DFT code, r²SCAN single point with band energies (12 atoms, 5×5×5 k-mesh, bands at 4 k-points): 13 s on 4 vCPUs (AMD EPYC).", "Our DFT code, r²SCAN DFPT Γ-point phonons, permittivity and Born charges with their ground state (12 atoms, 200 k-points, further k-points of its own for the field's response): 89 s on 16 vCPUs (AMD EPYC).", "pydefect, finite-size charge corrections, 13 runs: 2 to 3 s each on 4 vCPUs (AMD EPYC), summing to 27 s.", "Its runs, timed or not, include those on the perfect crystal, and the semilocal search for the defect's structures."]}}